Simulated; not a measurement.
{"formula": "Bi3O4F", "space_group": "P2/c", "property": "elastic stiffness", "method": {"name": "r²SCAN, from the stresses under strains of about 1% with the atoms relaxed, at 0 K", "program": "dft", "known_error": "In our tests of r²SCAN on semiconductors and insulators without moments, the bulk modulus was typically 6% from the measured one (167 crystals), and the shear modulus 4%, mostly too high (57)."}, "notes": ["The constants are the independent ones, in Voigt's notation, with x along a and y in the plane of a and b.", "The first three moduli are a polycrystal's, as Hill's means of Reuss's and Voigt's bounds, and they give the sound speeds and the Debye temperature. The hydrostatic bulk modulus is a single crystal's, in the limit of zero pressure. The minimum conductivity is Cahill's estimate of what vibrations alone would carry in the same solid fully disordered, at high temperature, and isn't the crystal's.", "An elastically stable crystal can still have unstable vibrations.", "The values leave out spin–orbit coupling.", "The remaining notes are on the crystal's structure and ground state.", "With spin–orbit coupling a gap in r²SCAN is usually too narrow, so it needn't be nearer the real one than the gap without."], "caution": "Some of these results are doubtful; see the notes after them.", "structure": {"cell": {"a": 9.195, "b": 5.624, "c": 5.659, "beta": 98.47}, "sites": [["Bi", "2e", 0, 0.2003, 0.25], ["Bi", "4g", 0.3105, 0.2906, 0.8671], ["O", "4g", 0.1305, 0.082, 0.949], ["O", "4g", 0.2134, 0.4336, 0.534], ["F", "2f", 0.5, 0.3896, 0.25]], "relaxed_in": "r²SCAN", "starting_structure": "a calculated one from the Materials Project"}, "values": {"bulk_modulus_GPa": 33.6, "shear_modulus_GPa": 15.6, "young_modulus_GPa": 40.4, "poisson_ratio": 0.3, "elastically_stable": true, "elastic_constants_GPa": {"C11": 58.7, "C12": 27.4, "C13": 27.6, "C22": 46.2, "C23": 5.6, "C33": 90.5, "C44": 9.8, "C55": 22.6, "C66": 18.9, "C15": 0.8, "C25": 5.9, "C35": -8.6, "C46": -8.4}, "density_g_per_cm3": 8.15, "hydrostatic_bulk_modulus_GPa": 32.1, "bulk_modulus_bounds_GPa": [32.1, 35.2], "shear_modulus_bounds_GPa": [11.9, 19.2], "universal_anisotropy_index": 3.2, "bulk_over_shear_modulus": 2.16, "young_moduli_along_x_y_z_GPa": [35.9, 31.7, 73.1], "linear_compressibilities_along_x_y_z_per_TPa": [4.71, 18.1, 8.33], "longitudinal_sound_speed_km_per_s": 2.58, "transverse_sound_speed_km_per_s": 1.38, "mean_sound_speed_km_per_s": 1.54, "debye_temperature_K": 175, "minimum_lattice_thermal_conductivity_W_per_m_K": 0.43}, "ground_state": {"method": "r²SCAN", "program": "dft", "energy_above_hull_meV_per_atom": 14, "magnetic_order": "none"}, "notes_on_the_results": {"notes": ["The crystal is so anisotropic that its polycrystal's shear modulus, and what follows from that, is only a rough guide.", "The remaining notes are on the crystal's structure and ground state.", "Learned potentials relaxed some other structures of this formula and put them higher, and DFT didn't calculate them, so one may still be lower.", "Without spin–orbit coupling, a wide gap in r²SCAN of an oxide of Bi is typically within about 10% of the measured edge of absorption."]}, "run_times": {"this_property": ["r²SCAN relaxation in a fixed cell for the elastic constants, 9 runs (16 atoms, 60 k-points): from 7 s (1 step) to 24 s (7 steps) on 16 vCPUs (AMD EPYC), summing to 2.8 min."]}}